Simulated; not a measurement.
{"formula": "Cu3WO6", "space_group": "Pa-3", "property": "band gap", "method": {"name": "HSE06, without phonons or spin–orbit coupling, but for the values that name the coupling", "program": "dft", "known_error": "In our tests on nine magnetic oxides of copper, HSE06's gap was always wider than the measured one, by 1.4 eV on average."}, "notes": ["HSE06's band edges were sought on its k-mesh, at points where the ground state's bands lie at or near their edges, and where its own levels pointed to a narrower gap. So a place that symmetry doesn't fix is usually taken from those bands, and is only rough.", "Excitations within a partly filled d shell can absorb light far below this gap.", "That is with the moments along c, and is only an estimate, since a magnet's band edges may be other states in the two methods.", "Coordinates of k are in the reciprocal axes of the conventional cell.", "The remaining notes are on the crystal's structure and ground state.", "r²SCAN can choose the wrong magnetic order, or give one to a crystal that really has none."], "structure": {"cell": {"a": 9.777}, "sites": [["Cu", "24d", 0.0969, 0.2481, 0.8602], ["W", "8c", 0.384, 0.384, 0.384], ["O", "24d", 0.0385, 0.1951, 0.5552], ["O", "24d", 0.09, 0.7193, 0.6965]], "relaxed_in": "r²SCAN", "starting_structure": "a measured one from the Crystallography Open Database"}, "values": {"band_gap_eV": 3.51, "gap_type": "direct", "valence_top_at": "near k = (0.17, 0.17, 0.17)", "conduction_bottom_at": "near k = (0.17, 0.17, 0.17)", "least_direct_gap_eV": 3.51, "band_gap_with_spin_orbit_eV": 3.49, "sizes_of_the_largest_moments_within_atomic_spheres_μB": {"Cu": 0.74}}, "ground_state": {"method": "r²SCAN", "program": "dft", "energy_above_hull_meV_per_atom": 32, "band_gap_eV": 1.18, "band_gap_with_spin_orbit_eV": 1.16, "magnetic_order": "antiferromagnetic"}, "notes_on_the_results": {"notes": ["The valence bands are as high at a point near k = (0.28, 0.28, 0.28), to within 0.01 eV.", "The gap with spin–orbit coupling is HSE06's, less the 0.02 eV that the coupling takes from the gap in r²SCAN on this structure."]}, "run_times": {"this_property": ["HSE06 single point with band energies (80 atoms, 4 k-points, bands at 2 k-points, spin-polarised): 2.4 min on 32 vCPUs (AMD EPYC)."]}}